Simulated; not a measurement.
{"formula": "Cu2SnTe3", "space_group": "Imm2", "property": "Seebeck coefficient against doping and temperature", "of": {"carriers": "holes"}, "method": {"name": "Boltzmann equation at a constant relaxation time, on r²SCAN's bands with spin–orbit coupling and without rVV10", "program": "The DFT code and BoltzTraP2 26.3.1", "known_error": "In our tests on six undoped semimetals at 300 K, it had the wrong sign in four, and missed the measured coefficients by 9 to 177 μV/K. In later tests with the DFT code on ScAs and WSi₂, whose bands overlap by over 1 eV, it had the right signs, and missed their small coefficients by up to 7 μV/K. Our only test on a doped crystal whose bands overlap by over 0.1 eV in r²SCAN was Cu₃SbSe₄, which is really a semiconductor, and there it missed measured coefficients by up to 340 μV/K."}, "notes": ["BoltzTraP2 interpolated the bands from 723 k-points that symmetry leaves distinct, and misses further points near the edges by about 1 meV.", "Each mass is that of one parabolic band with as many holes and the same conductivity or Seebeck coefficient. Those are of the holes alone, and count the undoped crystal's own among them.", "The values without an axis are for grains of all orientations side by side.", "While one sign of carrier conducts, the coefficient depends on how the relaxation time changes with energy, and not on its length. The second set of values has scattering in proportion to the density of states, which in doped crystals missed measurements by more, nearly always falling short, and sometimes had the wrong sign. Among undoped semimetals it had the measured sign in CoSi, NbP, NbAs, TaAs and ScAs, but on r²SCAN's bands not in Fe₂VAl.", "Doping only moves the Fermi level in the static crystal's bands, which is crude at 10²¹ per cm³. Phonon drag and polarons are left out, and whether the crystal can be so doped or so heated isn't calculated.", "The remaining notes are on the crystal's structure and ground state.", "r²SCAN+rVV10 puts Cu's and Ag's filled d levels too high, so such a compound's gap is typically 0.6 to 1.1 eV too narrow, and can close."], "caution": "Some of these results are doubtful; see the notes after them.", "values": {"net_doping_per_cm3": [1e+18, 1e+19, 1e+20, 1e+21], "seebeck_coefficient_microvolt_per_K": {"300 K": [1, 1, 10, 31], "600 K": [-7, -5, 14, 58], "900 K": [-15, -12, 8, 78]}, "seebeck_coefficient_with_scattering_by_density_of_states_microvolt_per_K": {"300 K": [-11, -11, -9, 12], "600 K": [-15, -15, -13, 17], "900 K": [-10, -10, -9, 16]}, "seebeck_coefficient_by_axis_microvolt_per_K": {"a": {"300 K": [0, 1, 12, 29], "600 K": [-4, -2, 18, 54], "900 K": [-9, -7, 13, 72]}, "b": {"300 K": [-11, -11, -6, 39], "600 K": [-35, -33, -18, 69], "900 K": [-57, -55, -36, 88]}, "c": {"300 K": [11, 12, 19, 32], "600 K": [11, 13, 31, 60], "900 K": [9, 11, 31, 81]}}, "conductivity_over_relaxation_time_1e18_per_ohm_m_s": {"300 K": [18, 18, 18, 44], "600 K": [20, 20, 20, 44], "900 K": [24, 24, 24, 45]}, "conductivity_over_relaxation_time_by_axis_1e18_per_ohm_m_s": {"a": {"300 K": [24, 24, 25, 67], "600 K": [28, 28, 28, 65], "900 K": [34, 34, 34, 64]}, "b": {"300 K": [12, 12, 12, 20], "600 K": [14, 14, 13, 21], "900 K": [17, 17, 16, 23]}, "c": {"300 K": [16, 16, 17, 47], "600 K": [18, 18, 19, 47], "900 K": [22, 22, 23, 47]}}, "undoped_seebeck_coefficient_microvolt_per_K": {"300 K": 0, "600 K": -7, "900 K": -15}, "undoped_seebeck_coefficient_with_scattering_by_density_of_states_microvolt_per_K": {"300 K": -11, "600 K": -15, "900 K": -10}, "undoped_seebeck_coefficient_by_axis_microvolt_per_K": {"a": {"300 K": 0, "600 K": -5, "900 K": -9}, "b": {"300 K": -11, "600 K": -35, "900 K": -57}, "c": {"300 K": 11, "600 K": 11, "900 K": 9}}, "undoped_conductivity_over_relaxation_time_1e18_per_ohm_m_s": {"300 K": 18, "600 K": 20, "900 K": 24}, "undoped_conductivity_over_relaxation_time_by_axis_1e18_per_ohm_m_s": {"a": {"300 K": 24, "600 K": 28, "900 K": 34}, "b": {"300 K": 12, "600 K": 14, "900 K": 17}, "c": {"300 K": 16, "600 K": 18, "900 K": 22}}, "undoped_carriers_of_each_sign_per_cm3": {"300 K": 1.1e+20, "600 K": 1.4e+20, "900 K": 1.9e+20}, "fermi_level_below_the_valence_band_top_eV": {"300 K": [0.16, 0.17, 0.2, 0.44], "600 K": [0.16, 0.16, 0.2, 0.43], "900 K": [0.16, 0.16, 0.19, 0.42]}, "conductivity_mass_in_electron_masses": {"300 K": [0.47, 0.47, 0.5, 0.64], "600 K": [0.5, 0.51, 0.52, 0.65], "900 K": [0.55, 0.55, 0.56, 0.67]}, "seebeck_mass_in_electron_masses": {"300 K": [0.62, 0.63, 0.68, 1.1], "600 K": [0.71, 0.72, 0.76, 1.1], "900 K": [0.83, 0.83, 0.86, 1.1]}, "highest_power_factor_over_relaxation_time_1e10_W_per_m_K2_s": {"300 K": 4.4, "600 K": 15, "900 K": 27}, "doping_at_that_power_factor_per_cm3": {"300 K": 1e+21, "600 K": 1e+21, "900 K": 1e+21}, "seebeck_coefficient_at_that_power_factor_microvolt_per_K": {"300 K": 31, "600 K": 58, "900 K": 78}, "overlap_of_these_bands_eV": 0.4}, "structure": {"cell": {"a": 4.337, "b": 12.916, "c": 6.045}, "sites": [["Cu", "4d", 0, 0.3297, 0], ["Sn", "2a", 0, 0, 0.0269], ["Te", "2b", 0, 0.5, 0.2202], ["Te", "4d", 0, 0.1801, 0.2776]], "relaxed_in": "r²SCAN+rVV10", "starting_structure": "a calculated one from the Materials Project"}, "ground_state": {"method": "r²SCAN+rVV10", "program": "dft", "energy_above_hull_meV_per_atom": 18, "magnetic_order": "none"}, "notes_on_the_results": {"notes": ["The undoped crystal's own electrons and holes change the coefficient by 10 μV/K or more up to 10²⁰ per cm³ at 300 K, up to 10²⁰ at 600 K and up to 10²¹ at 900 K, and the second set's often at heavier doping and lower temperature too. Those values, of which some even have their sign reversed, hang on the overlap, and on giving electrons and holes the same relaxation time. r²SCAN can close a real gap. HSE06 gives these bands no gap.", "The bands have an overlap of 0.40 eV, against an overlap of 0.30 eV without spin–orbit coupling. A narrow gap or an overlap can change much with the method, and these results with it.", "Within 0.3 eV of their top, the valence bands have maxima at a point near k = (0, 0.12, 0) (2 valleys, with one spin) and at a point near k = (0, 0.15, 0) (2 valleys, with one spin, 0.03 eV lower). Here k is in the reciprocal axes of the conventional cell. Valleys with a barrier of under 15 meV between them count as one. Where the coupling parts the spins, a valley that is named for a point may lie beside it.", "If the real crystal has a gap, even HSE06 may leave it too narrow or closed, since the structure was relaxed without one, which can move the bonds that set it.", "The undoped values hang on the overlap, and the coefficient above all on the assumption that electrons and holes have the same relaxation time.", "The highest power factor is sought among the dopings of 10¹⁷ to 10²¹ per cm³ that give the coefficient the carriers' own sign, and leave the Fermi level within 0.5 eV of the overlap. At 300, 600 and 900 K it is still rising at one of those limits. At 300, 600 and 900 K its coefficient is under 100 μV/K in size, so the carriers' own conduction of heat would leave a poor thermoelectric."]}, "run_times": {"this_property": ["r²SCAN single point, 2 runs (6 atoms): 8 s (72 k-points) and 30 s (540 k-points) on 4 vCPUs (AMD EPYC).", "r²SCAN single point with band energies, 2 runs (6 atoms, 243 k-points): 28 s (bands at 220 k-points) and 31 s (bands at 712 k-points) on 16 vCPUs.", "r²SCAN single point with band energies (6 atoms, 243 k-points, bands at 15 k-points): 13 s on 4 vCPUs (AMD EPYC).", "r²SCAN+SOC single point with band energies, 4 runs (6 atoms, 320 k-points): from 45 s (bands at 48 k-points) to 2.0 min (bands at 258 k-points) on 16 vCPUs (AMD EPYC), summing to 6.0 min.", "BoltzTraP2, band interpolation and Boltzmann transport (6 atoms, 12 bands, 723 irreducible k-points): 31 s on 4 vCPUs (AMD EPYC).", "BoltzTraP2, band interpolation and search for valleys (6 atoms, 12 bands, 723 irreducible k-points): 25 s on 4 vCPUs (AMD EPYC).", "Together these used 2.0 vCPU-hours."]}}